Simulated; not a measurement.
{"formula": "Sr2Ca6IrPt", "space_group": "Fm-3m", "property": "orbital make-up of the electronic states", "method": {"name": "r²SCAN, with Löwdin's projections of the states", "program": "our DFT code", "known_error": "In our tests on 61 crystals, our DFT code and VASP agreed within 0.05 eV on a centre and 1 point on a share nine times in ten, but another choice of orbitals often changes a share by 10 to 60% of itself, and typically moves a centre by 0.1 eV, or by 0.3 for an early metal's d and 0.7 for a metal's p."}, "notes": ["Our DFT code projects the states on free atoms' orbitals, made orthogonal by Löwdin's method, and our own script averages over energy, so counts and shares are approximate.", "A shell's centre is the mean energy of the middle 80% of its filled states, over all its element's atoms, and its marks are the means around their 10% and 90% points. Its count includes its share of the bonds, so a formally empty shell has one too.", "Energies are from the Fermi level, and states are counted down to −12 eV. A shell may have gaps between its marks, so its centre is a mean and needn't be a level. Weight in a distant band can pull a mark far out, and the centre too.", "Densities of states are of both spins, and are converged to about 5%, except beside narrow peaks and in dips. Those at the Fermi level are averaged over about 0.1 eV, so beside a steep edge they take in its tail.", "The rest of the states lies in shells that aren't named, such as most elements' outer s, or in no orbital, as between the atoms. Most metals' empty p shells aren't projected on, so their neighbours' counts and shares take in part of that weight.", "The empty d shells of Sr and Ca are projected on for the shares, and not for the counts.", "The d shells of Sr and Ca are wide enough to take in part of the neighbours' states, so their weight at the Fermi level can be too high.", "These states are calculated without spin–orbit coupling, which would split Ir 5d and Pt 5d."], "caution": "The crystal's structure or ground state is in some doubt; see the notes after the results.", "values": {"filled_shells": {"Ir 5d": {"electrons_per_atom": 8.9, "centre_eV": -1.85, "lower_mark_eV": -2.1, "upper_mark_eV": -1.5}, "Pt 5d": {"electrons_per_atom": 9.6, "centre_eV": -2.98, "lower_mark_eV": -3.0, "upper_mark_eV": -2.8}}, "states_at_the_fermi_level_per_eV_per_atom": 0.69, "mean_states_per_eV_per_atom_in_ranges_from_the_fermi_level": {"−1.5 to 0 eV": 0.53, "−0.3 to 0 eV": 0.67, "0 to 0.3 eV": 0.64, "0 to 1.5 eV": 0.88}, "shares_at_the_fermi_level_percent": {"Ca 3d": 35, "Sr 4d": 33, "Ir 5d": 4, "Pt 5d": 2, "the rest": 27}, "states_at_the_fermi_level_per_eV_per_atom_of_its_element": {"Sr 4d": 1.12, "Ca 3d": 0.4, "Ir 5d": 0.26, "Pt 5d": 0.11}}, "structure": {"cell": {"a": 11.366}, "sites": [["Sr", "8c", 0.25, 0.25, 0.25], ["Ca", "24e", 0.247, 0, 0], ["Ir", "4a", 0, 0, 0], ["Pt", "4b", 0.5, 0.5, 0.5]], "relaxed_in": "r²SCAN", "starting_structure": "a calculated one from the Alexandria database"}, "ground_state": {"method": "r²SCAN", "program": "our DFT code", "energy_above_hull_meV_per_atom": 52, "magnetic_order": "none", "kind_of_order_is_decided_in_this_method": false}, "notes_on_the_results": {"notes": ["Within 1.5 eV of the Fermi level the density of states, per eV and atom and averaged over about 0.1 eV, is highest (1.21) at +0.70 eV. Within 1.5 eV of the Fermi level it is lowest (0.30) at −1.25 eV.", "The remaining notes are on the crystal's structure and ground state.", "The magnetic order is undecided, since the runs disagree on how the lowest states rank.", "One run lost its moments, probably by going astray, so a state with moments probably lies lower."]}, "run_times": {"this_property": ["Our DFT code, r²SCAN single point with density of states, 2 runs (10 atoms, 6×6×6 k-mesh, 10×10×10 k-mesh for the density of states): 12 to 13 s each on 16 vCPUs (AMD EPYC).", "Of these, the runs added for the analysis of the shells (methods run: r²SCAN) used 3.2 vCPU-minutes.", "Of these, the runs added for the analysis of the Fermi level (methods run: r²SCAN) used 3.5 vCPU-minutes.", "A calculation may also rest on runs that weren't added for it."]}}